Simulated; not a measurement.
{"title": "Selective deposition: the packing of a layer of SiMe₃(NMe₂) [(dimethylamino)trimethylsilane] on Si(100)-(2×1), with one OH and one H on each dimer, and every OH on the same side of the row", "series": [{"series": "Selective deposition: a layer of SiMe₃(NMe₂) [(dimethylamino)trimethylsilane] on each surface", "what_changes": "the surface"}, {"series": "Selective deposition: a layer of each inhibitor on Si(100)-(2×1), with one OH and one H on each dimer, and every OH on the same side of the row", "what_changes": "the inhibitor"}], "layer": "a layer of SiC₃H₉ from SiMe₃(NMe₂), held by Si–O bonds, in place of some of the face's H", "equation": "SiMe₃(NMe₂) + H* → SiC₃H₉* + C₂H₇N", "notation": "A star marks what is bound to the surface.", "method": {"slab": "The slab was cut from the bulk crystal, with 7 atomic layers and an H-capped back. The lowest 2 layers and their H are held. The best arrangements from annealing with the learned potential PET-MAD-S were at most 0.01 eV lower in DFT. For this record DFT relaxed all but the 32 held atoms of the slab's 84 (Si₅₆H₂₄O₄), in a periodic cell of 10.87 by 10.87 Å at 90° (1.18 nm²) that is 27.5 Å high.", "dft": "Plane-wave PAW DFT, with a cutoff of 540 eV (around which the plane waves fade out), a 2×2 mesh of k-points shifted from Γ by 0.5 and 0.5 of a step, Gaussian smearing of 0.01 eV and a dipole correction. Each gas is one molecule in a box, at the same cutoff. Structures were converged on r²SCAN+rVV10's own forces, nearly always to 0.04 eV/Å, and to 0.1 unless a doubt says otherwise, by our optimiser, in which a learned potential only chooses the next point. Each energy is then a single point with a search for lower electronic states, magnetic ones included. The values in HSE06-D3(BJ), optB88-vdW, rev-vdW-DF2 and ωB97M-V are such single points on r²SCAN+rVV10's structures, and not those methods' own minima or saddles.", "form": "Its form is the product of a first reaction on the clean face: exchange of its NMe₂ with the face's O–H.", "search": "Molecules were added one at a time, from 333 starts in all, which the potential PET-MAD (PET-MAD-S 1.6, learned from r²SCAN without spin), with D3(BJ) added, relaxed and ranked. In that search each took the lowest site that was left, and the earlier ones kept theirs, though DFT may have preferred other sites at each coverage. The best were also annealed from 450 K with a second learned potential. At each listed coverage DFT took a few steps from the best few of each search, and relaxed the lowest. A lower packing may exist."}, "known_errors": ["This method's transition states missed our check against measurements: r²SCAN+rVV10 put 18 of 19, mostly of small molecules on silicon and metals, lower against the gas than experiments do, and was off by 0.38 eV on average (76% of their mean size, or 3.7 decades in a rate at 250 °C), and rev-vdW-DF2 by 0.30 eV (59%). A second check judged r²SCAN+rVV10's mean errors by pass marks that we fixed beforehand. Its measurements are mostly of small molecules, and its desorptions mostly of weakly bound ones, near 200 K. The 55 free-energy barriers to desorption from metals were 22% off, mostly too high, which passes, but is no better than guessing one value for all (rev-vdW-DF2 was 30% off, mostly too low, and misses). Without Au and Ag r²SCAN+rVV10's error is 32%, which would miss. The 31 on bare oxides and graphite were 18% off, which passes (rev-vdW-DF2 was 29% off, and misses). The 20 prefactors of desorption were 1.5 decades off, mostly too high, which only just passes, but is no better than guessing one value for all. The 16 free-energy barriers to a first reaction on metals were 26% off, mostly too low, which misses (rev-vdW-DF2 was 26% off, mostly too low, and misses). The 14 free-energy barriers to a layer's decomposition on metals were 51% off, mostly too high, which misses, and is no better than guessing one value for all (rev-vdW-DF2 was 50% off, and misses). The worst was four times too high, in a perfect layer that left its fragments no free site, and 3 more layers gave no value. The 10 chances that a precursor reacts at a collision were 4.2 decades off, too high in 8, which misses, and is no better than guessing one value for all (rev-vdW-DF2 was 4.0 decades off, too high in 8, and misses). About half of those references are our estimates from the dose that saturates a face, whereas the calculation is for its best site. The 12 chances that H₂ or CH₄ reacts at a collision with a metal were 1.6 decades off, too high in 12, which passes (rev-vdW-DF2 was 1.0 decades off, too high in 10, and passes). The 43 full layers' densities were 27% off, which misses. On metals the outcome was right for 42 of 43 molecules that react on heating, and 18 of 27 that leave whole, which misses. Another 5 of its slowest cases hadn't ended. No rate was checked for a precursor of Mo, Ru or Hf, on a native oxide, or for any precursor on a layer.", "Of 30 random early layers that were searched again, twice as hard and from another seed, 28 (nine on conductors) were compared in r²SCAN+rVV10, as the other two had since been given another form. The full layer's count changed in 10 (36%), by one molecule in seven and by two in three, so its density is rough. At the same coverage the mean energy of adding moved by 0.05 eV on average (4% of its mean size), either way. The first molecule's moved by over 0.1 eV in five, and by 0.69 eV (32%) at most.", "Every molecule takes one form, that of the first on the clean face, and counts only if it lies about as close to the face as that. Later reactions, such as further bonds to the face or cross-links, are left out, as are the barriers to adding each molecule. The cell holds a whole number of molecules, so the density comes in steps of 0.85 per nm². A real layer has disorder and gaps that so small a cell can't show.", "Energies are electronic ones, extrapolated to no smearing, with no zero-point, thermal or entropy terms and no spin–orbit coupling. They hold for this slab and coverage, and the slab's size wasn't varied for this case.", "These are calculated steps on ideal slabs, and no forecast of whether or where a film grows, even where the methods agree. A rule that we built on such steps called 22 of 50 published cases of selective deposition rightly (44%), where always saying “no selectivity” gets 25."], "coverages": {"about": "An energy of adding is the equation's, for each molecule that was added since the row before, and is negative where that is favourable. Heights are those of each molecule's top atom above the clean face's four highest heavy atoms. The hidden share and the widest opening (a circle's diameter) are of the molecules' van der Waals spheres, seen from straight above. The spacing is the mean distance to the nearest molecule's foot. Charges are Bader's, for each molecule's largest fragment. All but the energies are r²SCAN+rVV10's.", "in_order": [{"molecules": 0, "per_nm2": 0.0, "protons_on_the_face": {"O–H": 4}, "dipole_e_Å": 0.22, "levels_from_the_vacuum_eV": {"highest_filled": -4.92, "lowest_empty": -3.38}}, {"molecules": 1, "per_nm2": 0.8, "energy_of_adding_eV": {"r²SCAN+rVV10": -0.95, "rev-vdW-DF2": -0.91, "optB88-vdW": -1.02, "HSE06-D3(BJ)": -1.03, "ωB97M-V": -0.99}, "bonds_to_the_face": {"Si–O": {"for_each_molecule": 1.0, "mean_Å": 1.66}}, "heights_Å": [3.7], "spacing_Å": 10.9, "hidden_share": 0.27, "widest_opening_Å": 8.3, "charge_e": 0.86, "protons_on_the_face": {"O–H": 3}, "dipole_e_Å": 0.31, "levels_from_the_vacuum_eV": {"highest_filled": -4.78, "lowest_empty": -3.24}}, {"molecules": 2, "per_nm2": 1.7, "bonds_to_the_face": {"Si–O": {"for_each_molecule": 1.0, "mean_Å": 1.66}}, "heights_Å": [3.7, 3.7], "spacing_Å": 7.7, "hidden_share": 0.54, "widest_opening_Å": 3.9, "charge_e": 0.86, "protons_on_the_face": {"O–H": 2}, "dipole_e_Å": 0.37, "levels_from_the_vacuum_eV": {"highest_filled": -4.68, "lowest_empty": -3.14}}, {"molecules": 3, "per_nm2": 2.5, "bonds_to_the_face": {"Si–O": {"for_each_molecule": 1.0, "mean_Å": 1.66}}, "heights_Å": [3.4, 3.8, 3.8], "spacing_Å": 4.5, "hidden_share": 0.73, "widest_opening_Å": 3.9, "charge_e": 0.84, "protons_on_the_face": {"O–H": 1}, "dipole_e_Å": 0.43, "levels_from_the_vacuum_eV": {"highest_filled": -4.57, "lowest_empty": -3.04}}, {"molecules": 4, "per_nm2": 3.4, "is": "the full layer", "bonds_to_the_face": {"Si–O": {"for_each_molecule": 1.0, "mean_Å": 1.66}}, "heights_Å": [3.4, 3.4, 3.9, 3.9], "spacing_Å": 4.4, "hidden_share": 0.88, "widest_opening_Å": 1.7, "charge_e": 0.84, "dipole_e_Å": 0.45, "levels_from_the_vacuum_eV": {"highest_filled": -4.52, "lowest_empty": -2.99}}]}, "full_layer": {"criterion": "By our own criterion the layer is full once further molecules would each gain over 0.5 eV less than the first, on average. That is the least limit that we use.", "molecules": 4, "per_nm2": 3.4, "beyond": "The search saw no open site left of the sort that this form needs.", "count_by_each_method_among_the_listed_coverages": {"r²SCAN+rVV10": 4, "rev-vdW-DF2": 4, "optB88-vdW": 4, "HSE06-D3(BJ)": 4, "ωB97M-V": 4}}, "values": [{"quantity": "the energy of adding the first molecule", "eV": {"r²SCAN+rVV10": -0.95, "rev-vdW-DF2": -0.91, "optB88-vdW": -1.02, "HSE06-D3(BJ)": -1.03, "ωB97M-V": -0.99}, "agreement": "The slab's 5 methods with dispersion agree on the sign, and span 0.12 eV, or 13% of r²SCAN+rVV10's value."}, {"quantity": "the mean energy of adding a molecule, up to the full layer", "eV": {"r²SCAN+rVV10": -0.89, "rev-vdW-DF2": -0.81, "optB88-vdW": -0.97, "HSE06-D3(BJ)": -0.99, "ωB97M-V": -0.99}, "agreement": "The slab's 5 methods with dispersion agree on the sign, and span 0.18 eV, or 20% of r²SCAN+rVV10's value."}], "structure": {"about": "The full layer as r²SCAN+rVV10 relaxed it, in Å, without the hydrogens on carbon. The vacuum lies along +z.", "cell_in_the_plane": [[10.87, 0.0], [0.0, 10.87]], "molecules": ["Si 3.46 4.68 18.15; C 5.28 5.00 18.35; C 2.49 5.66 19.41; C 3.14 2.86 18.35", "Si 10.13 3.45 17.48; C 10.45 3.13 19.29; C 10.57 5.21 17.07; C 8.38 3.02 17.06", "Si 8.90 10.13 18.15; C 7.93 11.10 19.41; C 8.59 8.30 18.35; C 10.73 10.45 18.34", "Si 4.70 8.88 17.49; C 2.94 8.46 17.08; C 5.03 8.55 19.29; C 5.13 10.64 17.09"], "atoms_of_the_face_that_they_are_bonded_to": "O 2.99 5.16 16.62; O 5.67 7.92 16.55; O 8.43 10.60 16.62; O 11.11 2.48 16.55"}, "run_times": ["search for a layer's packing with the learned potential PET-MAD and D3(BJ), 5 runs (97 to 149 atoms): 2 to 262 s each on 32 vCPUs (AMD EPYC).", "r²SCAN+rVV10 relaxation, with the learned potential PET-MAD choosing the steps, 3 runs (84 to 120 atoms): 56 to 170 s each on 16 vCPUs (AMD EPYC, Intel Xeon).", "r²SCAN+rVV10 single point, with a search for lower electronic states, 7 runs (84 to 132 atoms): 53 to 292 s each on 16 vCPUs (AMD EPYC, Intel Xeon).", "anneals by molecular dynamics, and relaxations with a learned potential, and not DFT, 4 runs (96 to 132 atoms): 29 to 89 s each on one shared H100.", "r²SCAN+rVV10 start of a relaxation, with the learned potential PET-MAD choosing the steps, 19 runs (96 to 132 atoms): 37 to 244 s each on 16 vCPUs (AMD EPYC, Intel Xeon).", "r²SCAN+rVV10 relaxation of a molecule in the DFT code, with the learned potential PET-MAD choosing the steps, 2 runs (10 to 22 atoms): 21 to 44 s each on 8 vCPUs (AMD EPYC).", "r²SCAN+rVV10 single point of a molecule in the DFT code, with a search for lower electronic states, 2 runs (10 to 22 atoms): 18 to 49 s each on 8 vCPUs (AMD EPYC).", "search for a layer's weakest molecule with the learned potential PET-MAD and D3(BJ) (136 atoms): 82 s on 16 vCPUs (AMD EPYC).", "rev-vdW-DF2 single point, with a search for lower electronic states, 6 runs (84 to 132 atoms): 43 to 185 s each on 16 vCPUs (AMD EPYC, Intel Xeon).", "optB88-vdW single point, with a search for lower electronic states, 6 runs (84 to 132 atoms): 47 to 81 s each on 16 vCPUs (AMD EPYC).", "HSE06-D3(BJ) single point, with a search for lower electronic states, 6 runs (84 to 132 atoms): 280 to 724 s each on 16 vCPUs (AMD EPYC, Intel Xeon).", "ωB97M-V single point, with a search for lower electronic states, 6 runs (84 to 132 atoms): 1,175 to 3,244 s each on 16 vCPUs (AMD EPYC, Intel Xeon).", "rev-vdW-DF2 single point of a molecule in the DFT code, with a search for lower electronic states, 2 runs (10 to 22 atoms): 17 to 26 s each on 8 vCPUs (AMD EPYC).", "optB88-vdW single point of a molecule in the DFT code, with a search for lower electronic states, 2 runs (10 to 22 atoms): 18 to 25 s each on 8 vCPUs (AMD EPYC).", "HSE06-D3(BJ) single point of a molecule in the DFT code, with a search for lower electronic states (22 atoms): 11 s on one H200.", "ωB97M-V single point of a molecule in the DFT code, with a search for lower electronic states (22 atoms): 22 s on one H200.", "HSE06-D3(BJ) single point of a molecule in the DFT code, with a search for lower electronic states (10 atoms): 20 s on 8 vCPUs (AMD EPYC).", "ωB97M-V single point of a molecule in the DFT code, with a search for lower electronic states (10 atoms): 49 s on 8 vCPUs (AMD EPYC)."]}